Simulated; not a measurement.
{"defect": "a vacancy of O", "place": "3.0 Å into the amorphous HfO₂ from interface 2, amorphous In₂O₃ over amorphous HfO₂", "stack": "amorphous HfO₂ on amorphous In₂O₃", "series": ["the O vacancy in a stack of amorphous HfO₂ on amorphous In₂O₃, by its depth at interface 2, amorphous In₂O₃ over amorphous HfO₂"], "model": "The clean cell has 250 atoms and is 11.0 × 11.0 Å in the plane. It repeats 14 Å of amorphous In₂O₃ and 12 Å of amorphous HfO₂, with no vacuum. The periodic stack has 14 Å of amorphous In₂O₃ and 12 Å of amorphous HfO₂, with two abrupt interfaces and no hydrogen. Both glasses were melted and quenched together, with walls to keep their cations from mixing, on the learned potential NEP89, and then annealed on the learned potential PET-MAD, while a restraint kept the layers from polarising along the normal. This one was chosen from 8 that r²SCAN relaxed, by their energies, gaps, built-in fields and odd coordinations. r²SCAN aged it by keeping whichever of 420 local disturbances lowered it without ordering the glass further, and relaxed its atoms and its period at a fixed area. It is one model of many possible local structures.", "method": "Plane-wave PAW DFT in our DFT code, with waves that fade out about a cutoff of 510 eV and end at 561, the one k-point (¼, ¼, ¼) and 0.01 eV of Gaussian smearing. The meta-GGA r²SCAN and the screened hybrid HSE06 each relaxed all the atoms, at a fixed lattice. The learned potential PET-MAD, which knows no charge, relaxed 34 starts near this site and proposed 4 forms. Rough neutral single points, and then the relaxed states' orbitals, suggested which charges could be stable with the Fermi level between about -0.2 and 3.6 eV on HSE06's scale below. No charge past ±4 was tried, nor past ±2 in a cell that differs from the clean one only by an O atom or an added H. r²SCAN relaxed the likeliest forms, and some that were built by rule, with the charge +2, +1 or 0. In each charge that it held, it also relaxed any new form among the lowest two that another learned potential found from those forms and 32 or more distortions. That search had two rounds, whose starts and forms are counted together, repeats included. The second had more and other distortions, and handed up to twice as many forms to r²SCAN. HSE06 relaxed the lowest of them and further starts, with the charge +2 or 0. Each charge's lowest state was then solved again, in every functional, with a free spin and a search for lower electronic states. A charge counts only if it stays at the defect. Its periodic images are removed by this study's own solution of Komsa and Pasquarello's model, with a Gaussian charge and a fitted dipole between layers of calculated permittivity, lined up at the far atoms. As a check, HSE06 relaxed each state again in a cell of twice the area, without that search. A layer's band edges are calculated apart, in the same functional on a k-mesh, and lined up by the potential at its inner atoms. They are the bulk material's, and lack a thin layer's confinement, though a monolayer's are those of the lone sheet. A crystal's have r²SCAN's shift from spin–orbit coupling, which nothing else has, and a glass's lie in the tails of its bands. No energy has vibrations or temperature.", "known_errors": "Against 10 measured levels of dangling bonds at Si and SiC under SiO₂, HSE06 was 0.58 eV off on average (28% of the gap). That failed our check, as it did no better between like cases than predicting no change. On Si its +1/0 levels were on average 0.31 eV too low (28%), and its 0/−1 levels 0.13 eV too high (12%). On SiC those of a C adatom over a second-layer C, which may not be the measured centre, were 2.01 eV too high (62%). Against 46 measured levels of main-group defects in bulk crystals, placed in the middle of such stacks' channels, HSE06 gave a value for 43, and was 0.13 eV off on average (7% of the gap). That missed our marks, but beat predicting no change between like cases. Against 24 measured levels of transition metals placed likewise, HSE06 was 0.18 eV off on average (13% of the gap). That passed our check. Against 9 measured levels in insulators, which are less surely assigned, HSE06 gave a value for 7, and was 0.54 eV off on average (8% of the insulator's calculated gap), mostly too low. That missed our marks, but beat predicting no change between like cases. Against 36 measured valence offsets at insulators, HSE06 was 0.73 eV off on average (36% of their size), mostly too low. That missed our marks, but beat predicting no change between like cases. HSE06's isotropic hyperfine couplings were a median of 22% from 9 measured ones. That missed our marks, but beat predicting no change between like cases. A 4×4 k-mesh moved r²SCAN's formation energies of seven defects by up to 0.03 eV (about 1%) in a stack on Si that is 12 Å wide, and a Si vacancy's by 0.18 eV (about 5%) in one of 11 Å. The search for forms had one round unless the method says two, and it can miss a lower one, above all in a glass. After one round, a harder search put some charge over 0.1 eV lower in r²SCAN in 18 of 70 random defects, by 0.55 eV on average (19% of those formation energies) and up to 1.3. After two, a third round did so in 8 of 50 others, by 0.47 eV on average (23% of those formation energies) and up to 1.0. A state with fewer than two unpaired electrons had our DFT code's light search for lower electronic states, and its standard one lowered none of 180 such states. In 139 defects, VASP's r²SCAN levels on the same structures differed by 0.02 eV on average (0.8% of the first layer's HSE06 gap).", "notes": ["No vacancy was annealed. An ionic glass can close up around an ionised one, so charge +2 may reach lower forms, which would raise its levels. In two bulk cells of amorphous IGZO, anneals gained 0.5 to 0.9 eV, though much of that may have been the glass's own ageing.", "None of the other charges that were tried gave HSE06 a deep level in that range. This cell can't show a shallow level.", "The defect may have further levels in its own layer's wider gap, since a charge whose orbital lies in the bands of amorphous In₂O₃ can't be kept on it here."], "conventions": "Edges, levels and orbitals count from each functional's own valence edge of amorphous In₂O₃, where that layer comes nearest to the defect. A formation energy has the Fermi level there, and exchanges atoms with O₂ molecules. Atoms keep their numbers in the clean stack. The near atoms' places count from the defect's centre, with z across the layers. Each is at its periodic image nearest that, so a bond may cross the cell's edge. An IAO charge is an atom's charge in our DFT code's intrinsic atomic orbitals.", "the_site_in_the_clean_stack_in_HSE06": {"atoms": [{"atom": "O103", "bonds_angstrom": ["Hf 2.032", "Hf 2.100", "Hf 2.122"], "bond_angles_degrees": [99.5, 117.9, 132.1], "iao_charge": -0.77}], "distances_between_its_neighbours_angstrom": [3.15, 3.62, 3.8]}, "band_edges_eV": {"HSE06": {"amorphous In₂O₃": {"valence": 0.0, "conduction": 2.04}, "amorphous HfO₂": {"valence": -0.02, "conduction": 5.53}}, "HISS": {"amorphous In₂O₃": {"valence": 0.0, "conduction": 2.96}, "amorphous HfO₂": {"valence": -0.04, "conduction": 6.31}}, "TASK": {"amorphous In₂O₃": {"valence": 0.0, "conduction": 2.02}, "amorphous HfO₂": {"valence": -0.01, "conduction": 5.3}}, "r²SCAN": {"amorphous In₂O₃": {"valence": 0.0, "conduction": 1.12}, "amorphous HfO₂": {"valence": 0.02, "conduction": 4.46}}}, "lowest held charges as the Fermi level rises through the gap of amorphous In₂O₃": {"HSE06": ["+2"], "HISS": ["+2"], "TASK": ["+2"], "r²SCAN": ["+2"]}, "charge_states": [{"charge": "+2", "formation_energy_eV": {"HSE06": -1.79, "HISS": -2.53, "r²SCAN": -0.09}, "in_HSE06": {"net_spin_moment_mu_B": 0, "atoms": [{"atom": "Hf168", "bonds_angstrom": {"O175": 1.923, "O227": 2.049, "O76": 2.05, "O65": 2.068, "O172": 2.086}, "iao_charge": 1.51, "iao_charge_in_the_clean_stack": 1.49}, {"atom": "Hf148", "bonds_angstrom": {"O179": 2.021, "O227": 2.031, "O199": 2.057, "O214": 2.069, "O105": 2.074, "O81": 2.143}, "iao_charge": 1.46, "iao_charge_in_the_clean_stack": 1.5}, {"atom": "Hf137", "bonds_angstrom": {"O195": 1.957, "O222": 1.975, "O229": 2.03, "O105": 2.129, "O200": 2.195, "O193": 2.323}, "iao_charge": 1.51, "iao_charge_in_the_clean_stack": 1.54}, {"atom": "O105", "bonds_angstrom": {"Hf148": 2.074, "Hf137": 2.129, "Hf162": 2.271}, "bond_angles_degrees": [94.3, 108.8, 149.3], "iao_charge": -0.82, "iao_charge_in_the_clean_stack": -0.81}, {"atom": "Hf157", "bonds_angstrom": {"O119": 1.992, "O178": 1.994, "O229": 2.084, "O230": 2.167, "O187": 2.171, "O181": 2.3}, "iao_charge": 1.55, "iao_charge_in_the_clean_stack": 1.53}], "distances_across_the_defect_angstrom": {"Hf168–Hf148": 3.42, "Hf148–Hf137": 4.05, "Hf168–Hf137": 4.09}, "new_bonds_angstrom": {"Hf162–O219": 2.63}, "broken_bonds_angstrom": {"O105–Hf157": 3.1}, "largest_move_of_a_host_atom_angstrom": {"within 5 Å": 0.81, "beyond": 0.17}, "included_correction_for_periodic_images_eV": 0.16, "near_atoms_angstrom": {"O105": [-0.94, -1.18, -0.84], "Hf168": [-0.03, 2.18, 0.14], "Hf137": [1.06, -1.38, -1.54], "Hf148": [-2.28, -0.37, 0.51], "O195": [1.56, -1.93, 0.27], "O222": [1.81, 0.44, -1.68], "O172": [-0.96, 1.7, -1.66], "O227": [-1.9, 1.61, 0.75], "O65": [0.4, 1.71, 2.11], "O179": [-1.42, -0.9, 2.27], "O244": [2.75, 1.53, 0.7], "O193": [-0.21, -0.36, -3.2], "O76": [1.32, 2.9, -1.22], "O215": [1.4, -1.18, 2.98], "Hf161": [0.7, 1.58, -3.04], "Hf138": [-0.91, 0.72, 3.38], "Hf162": [-2.31, -0.91, -2.63], "O214": [-3.44, -0.09, -1.17], "O229": [0.65, -3.05, -2.61], "O175": [-0.4, 4.06, 0.36], "O199": [-3.56, -1.97, 0.71], "O200": [3.04, -2.27, -1.91], "O81": [-4.07, 0.48, 1.32], "O187": [-2.53, -2.9, -2.22], "O181": [0.27, -4.49, 0.29], "Hf157": [-0.85, -4.17, -1.69], "O178": [-2.25, -4.85, -0.44], "O230": [0.72, 5.42, -2.17], "O119": [-1.56, -5.18, -3.25]}}, "change of HSE06's formation energy in a cell of twice the area, eV": -0.08}], "to_add_to_HSE06's_formation_energies_eV": {"with O from amorphous HfO₂ that is in equilibrium with the element Hf": -5.2}, "charges_tried_and_not_held": {"HSE06": {"0": "an electron lay in the stack's own empty states, wholly or in part"}, "r²SCAN": {"+1": "an electron lay in the stack's own empty states, wholly or in part", "0": "an electron lay in the stack's own empty states, wholly or in part"}}, "agreement_of_the_functionals": {"formation_energies_of_one_sign": "1 of 1"}, "run_times": ["r²SCAN relaxation in our DFT code, 6 runs (249 to 250 atoms): 114 to 866 s each on 16 vCPUs (AMD EPYC, AMD EPYC 9755, Intel Xeon 6975P-C).", "search of the defect's forms with the learned potential PET-MAD, 2 runs (249 atoms): 237 to 326 s each on 16 vCPUs (AMD EPYC).", "r²SCAN single point with a search for lower states in our DFT code, 2 runs (249 to 250 atoms): 163 to 461 s each on 32 vCPUs (AMD EPYC, AMD EPYC 9755).", "r²SCAN rough single points on the proposed forms in our DFT code (249 atoms): 140 s on 16 vCPUs (Intel Xeon).", "relaxations with a learned potential, and not DFT, 2 runs (249 atoms): 5 to 19 s each on one shared H100.", "r²SCAN relaxation in our DFT code, 2 runs (249 to 250 atoms): 14 to 24 s each on one H100.", "HSE06 relaxation in our DFT code (250 atoms): 29 s on one H200.", "HSE06 single point with a search for lower states in our DFT code (250 atoms): 55 s on one H200.", "HSE06 relaxation in our DFT code, 3 runs (249 to 499 atoms): 24 to 77 s each on one H100.", "HSE06 single point with a search for lower states in our DFT code (249 atoms): 61 s on one H100.", "HISS single point with a search for lower states in our DFT code (249 atoms): 82 s on one H100.", "HISS single point with a search for lower states in our DFT code (250 atoms): 83 s on one H200.", "TASK single point with a search for lower states in our DFT code (249 atoms): 28 s on one H100.", "TASK single point with a search for lower states in our DFT code (250 atoms): 154 s on 32 vCPUs (AMD EPYC).", "HSE06 relaxation in our DFT code (500 atoms): 877 s on 60 vCPUs (Intel Xeon)."]}